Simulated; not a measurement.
{"formula": "La6Co3Ag", "space_group": "P2_1/m", "property": "orbital make-up of the electronic states", "method": {"name": "r²SCAN, with Löwdin's projections of the states", "program": "our DFT code", "known_error": "In our tests on 61 crystals, our DFT code and VASP agreed within 0.05 eV on a centre and 1 point on a share nine times in ten, but another choice of orbitals often changes a share by 10 to 60% of itself, and typically moves a centre by 0.1 eV, or by 0.3 for an early metal's d and 0.7 for a metal's p."}, "notes": ["Our DFT code projects the states on free atoms' orbitals, made orthogonal by Löwdin's method, and our own script averages over energy, so counts and shares are approximate.", "A shell's centre is the mean energy of the middle 80% of its filled states, over all its element's atoms, and its marks are the means around their 10% and 90% points. Its count includes its share of the bonds, so a formally empty shell has one too.", "Energies are from the Fermi level, and states are counted down to −12 eV, or −17 for La 5d. A shell may have gaps between its marks, so its centre is a mean and needn't be a level. Weight in a distant band can pull a mark far out, and the centre too.", "Densities of states are of both spins, and are converged to about 5%, except beside narrow peaks and in dips. Those at the Fermi level are averaged over about 0.1 eV, so beside a steep edge they take in its tail.", "The rest of the states lies in shells that aren't named, such as most elements' outer s, or in no orbital, as between the atoms. Most metals' empty p shells aren't projected on, so their neighbours' counts and shares take in part of that weight.", "The d shell of La is wide enough to take in part of the neighbours' states, so its weight in the filled states and at the Fermi level can be too high.", "The f shell of La is empty in the free atom, so its count is mixed in from other states, and its weight in the filled states and at the Fermi level depends much on the projection.", "The remaining notes are on the crystal's structure and ground state.", "r²SCAN puts the magnetic metals Cr, Fe and Co too low in energy beside many of their compounds, so one that has been made can seem unstable, most of all where that element is among its competing phases."], "values": {"filled_shells": {"La 5d": {"electrons_per_atom": 2.3, "centre_eV": -1.59, "lower_mark_eV": -2.9, "upper_mark_eV": -0.3}, "La 4f": {"electrons_per_atom": 0.2, "centre_eV": -1.36, "lower_mark_eV": -2.3, "upper_mark_eV": -0.3}, "Co 3d": {"electrons_per_atom": 8.0, "centre_eV": -1.53, "lower_mark_eV": -2.1, "upper_mark_eV": -1.1}, "Ag 4d": {"electrons_per_atom": 9.8, "centre_eV": -5.18, "lower_mark_eV": -5.3, "upper_mark_eV": -5.1}}, "states_at_the_fermi_level_per_eV_per_atom": 0.66, "mean_states_per_eV_per_atom_in_ranges_from_the_fermi_level": {"−1.5 to 0 eV": 1.39, "−0.3 to 0 eV": 0.78, "0 to 0.3 eV": 0.7, "0 to 1.5 eV": 1.18}, "shares_at_the_fermi_level_percent": {"La 5d": 64, "Co 3d": 10, "La 4f": 6, "the rest": 19}, "states_at_the_fermi_level_per_eV_per_atom_of_its_element": {"La 5d": 0.71, "La 4f": 0.063, "Co 3d": 0.22, "Ag 4d": 0.026}}, "structure": {"cell": {"a": 12.019, "b": 4.02, "c": 12.519, "beta": 112.19}, "sites": [["La", "2e", 0.0434, 0.25, 0.3716], ["La", "2e", 0.2532, 0.25, 0.7992], ["La", "2e", 0.4214, 0.25, 0.5767], ["La", "2e", 0.4322, 0.25, 0.0999], ["La", "2e", 0.7392, 0.25, 0.7356], ["La", "2e", 0.914, 0.25, 0.0638], ["Co", "2e", 0.0001, 0.25, 0.7862], ["Co", "2e", 0.4086, 0.25, 0.3371], ["Co", "2e", 0.6686, 0.25, 0.0452], ["Ag", "2e", 0.7935, 0.25, 0.4253]], "relaxed_in": "r²SCAN", "starting_structure": "a calculated one from the Alexandria database"}, "ground_state": {"method": "r²SCAN", "program": "our DFT code", "energy_above_hull_meV_per_atom": 98, "magnetic_order": "none"}, "notes_on_the_results": {"notes": ["Within 1.5 eV of the Fermi level the density of states, per eV and atom and averaged over about 0.1 eV, is highest (3.66) at −1.35 eV. It stays above half of that from −2.08 to −1.12 eV, which reaches beyond those 1.5 eV. Within 1.5 eV of the Fermi level it is lowest (0.50) at −0.50 eV."]}, "run_times": {"this_property": ["Our DFT code, r²SCAN single point with density of states (20 atoms, 108 k-points, 576-point k-mesh for the density of states): 3.7 min on 16 vCPUs (Intel Xeon)."]}}